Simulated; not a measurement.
{"defect": "a dangling bond on Si, backed by two Ge and one Si", "passivant": "OH", "place": "0.6 Å into the Si₀.₇₅Ge₀.₂₅ from interface 4, the lower (001) face of Si₀.₇₅Ge₀.₂₅ under SiO₂", "stack": "HfO₂/SiO₂ on Si₀.₇₅Ge₀.₂₅(001)", "series": ["one dangling bond's passivants (at H116, a dangling bond on Si, backed by two Ge and one Si) in a stack of HfO₂/SiO₂ on Si₀.₇₅Ge₀.₂₅(001), by the passivant", "OH on the dangling bonds in a stack of HfO₂/SiO₂ on Si₀.₇₅Ge₀.₂₅(001)"], "model": "The clean cell has 289 atoms and is 10.9 × 10.9 Å in the plane. It repeats 16 Å of Si₀.₇₅Ge₀.₂₅, 6 Å of amorphous SiO₂, 10 Å of amorphous HfO₂ and 6 Å of amorphous SiO₂, with no vacuum. The cell is a periodic stack of 16 Å of Si₀.₇₅Ge₀.₂₅(001), at Si's r²SCAN lattice in the plane, and 10 Å of amorphous HfO₂, of about 9.5 g/cm³, with 6 Å of amorphous SiO₂ between them on each side. The alloy is ordered, and its outermost plane on each face is all Si. The channel's two faces have 24 Si–O and 4 Si–H bonds, and 2 Si–Si between their own atoms. The film has just enough oxygen to close every shell. The learned potentials NEP89 and PET-MAD melted the film and cooled it over about 160 ps, with restraints that kept the faces' chosen bonds, the layers and a small dipole, and kept it from crystallising. It was chosen from several such quenches for a clean gap and a weak field in the channel, in r²SCAN, as HfO₂/SiO₂ on Si(001), whose elements were then changed. r²SCAN made and undid 12 defects in it, to let it settle, and relaxed its atoms and its period. A real interface has many local structures, and this is only one model.", "method": "Plane-wave PAW DFT in our DFT code, with waves that fade out about a cutoff of 510 eV and end at 561, the one k-point (¼, ¼, ¼) and 0.01 eV of Gaussian smearing. The meta-GGA r²SCAN and the screened hybrid HSE06 each relaxed all the atoms, at a fixed lattice. The learned potential PET-MAD, which knows no charge, relaxed 11 starts of the bare defect and 50 with the passivant, and proposed their forms. Rough neutral single points, and then the relaxed states' orbitals, suggested which charges could be stable with the Fermi level between about -1.6 and 2.5 eV on HSE06's scale below. No charge past ±4 was tried, nor past ±2 in a cell that differs from the clean one only by an O atom or an added H. r²SCAN relaxed the likeliest forms, and any that were built by rule, with the charge +1, 0 or −1 when bare and 0 with the passivant. In each charge that the passivated one held, it also relaxed any new form among the lowest two that another learned potential found from those forms and 32 or more distortions. For the passivated defect that search had two rounds, whose starts and forms are counted together, repeats included. The second had more and other distortions, and handed up to twice as many forms to r²SCAN. HSE06 relaxed the lowest of them, and further starts. Each charge's lowest state was then solved again with a free spin and a search for lower electronic states. A charge counts only if it stays at the defect, and its periodic images are removed by this study's own solution of Komsa and Pasquarello's model for layered dielectrics. The single points are only of the charges that HSE06 holds. So small a cell can't show a shallow level. A layer's band edges are calculated apart, in the same functional on a k-mesh, and lined up by the potential at its inner atoms. They are the bulk material's, and lack a thin layer's confinement, though a monolayer's are those of the lone sheet. A crystal's have r²SCAN's shift from spin–orbit coupling, which nothing else has, and a glass's lie in the tails of its bands. No energy has vibrations or temperature.", "known_errors": "Against 10 measured activation energies of H₂'s reaction with dangling bonds and of the H's loss, with zero-point terms, HSE06 was 0.35 eV off on average (16% of their size). That missed our marks, but beat predicting no change between like cases. The others' mean misses were: HISS 0.36 eV (17%), r²SCAN 0.39 eV (18%). At the Si and Ge of a channel, its barriers counted from H₂ in the gas were on average 0.33 eV too low (21%), and its energies to free an H atom 0.48 eV too high (18%). Some of the measured barriers count from H₂ dissolved in the oxide, which could move that first error by 0.1 eV (6%) either way. Those are all in Si, SiGe, SiC or SiO₂, and no other material's, passivant's or step's energy was checked. r²SCAN's anharmonic X–H stretches were on average 2.6% from 12 measured ones, some of them on free surfaces. That failed our check, as it did no better between like cases than predicting no change. Against 10 measured levels of dangling bonds at Si and SiC under SiO₂, HSE06 was 0.58 eV off on average (28% of the gap). That failed our check, as it did no better between like cases than predicting no change. On Si its +1/0 levels were on average 0.31 eV too low (28%), and its 0/−1 levels 0.13 eV too high (12%). On SiC those of a C adatom over a second-layer C, which may not be the measured centre, were 2.01 eV too high (62%). Against 46 measured levels of main-group defects in bulk crystals, placed in the middle of such stacks' channels, HSE06 gave a value for 43, and was 0.13 eV off on average (7% of the gap). That missed our marks, but beat predicting no change between like cases. Against 24 measured levels of transition metals placed likewise, HSE06 was 0.18 eV off on average (13% of the gap). That passed our check. Against 9 measured levels in insulators, which are less surely assigned, HSE06 gave a value for 7, and was 0.54 eV off on average (8% of the insulator's calculated gap), mostly too low. That missed our marks, but beat predicting no change between like cases. Against 36 measured valence offsets at insulators, HSE06 was 0.73 eV off on average (36% of their size), mostly too low. That missed our marks, but beat predicting no change between like cases. HSE06's isotropic hyperfine couplings were a median of 22% from 9 measured ones. That missed our marks, but beat predicting no change between like cases. This stack's HSE06 barrier for holes from amorphous HfO₂ into amorphous SiO₂, as a mean over its interfaces, is 0.54 eV (53%) under the median of 2 laboratories' measurements. A 4×4 k-mesh moved r²SCAN's formation energies of seven defects by up to 0.03 eV (about 1%) in a stack on Si that is 12 Å wide, and a Si vacancy's by 0.18 eV (about 5%) in one of 11 Å. The search for forms had one round unless the method says two, and it can miss a lower one, above all in a glass. After one round, a harder search put some charge over 0.1 eV lower in r²SCAN in 18 of 70 random defects, by 0.55 eV on average (19% of those formation energies) and up to 1.3. After two, a third round did so in 8 of 50 others, by 0.47 eV on average (23% of those formation energies) and up to 1.0. A state with fewer than two unpaired electrons had our DFT code's light search for lower electronic states, and its standard one lowered none of 180 such states. In 139 defects, VASP's r²SCAN levels on the same structures differed by 0.02 eV on average (0.8% of the first layer's HSE06 gap). In 73 cases drawn at random, a wider search from another seed found a passivated form over 0.1 eV lower in r²SCAN for 21, by up to 3.44 eV (74% of its binding energy). In 69 cases, VASP's r²SCAN binding energy on the same structures differed by 0.03 eV on average (0.5%).", "notes": ["The stack was built round an H atom at this site, so a larger passivant may have less room than one that was there as the insulator grew.", "In each charge the search preferred forms in which the passivant stays as a cap on that atom. One with other bonds can be lower.", "Bare: At a level outside the gap of Si₀.₇₅Ge₀.₂₅, one of the two charges would in time give its carrier to those bands. It stays at the defect here, since this thin cell's gap is wider or its own atoms hold it.", "With the passivant: No other charge was run, as no form had an orbital at the defect that could take one in that range. This cell can't show a shallow level.", "With the passivant: The defect may have further levels in its own layer's wider gap, since a charge whose orbital lies in the bands of Si₀.₇₅Ge₀.₂₅ can't be kept on it here."], "conventions": "Edges, levels and orbitals count from each functional's own valence edge of Si₀.₇₅Ge₀.₂₅, where that layer comes nearest to the bare defect. A built-in field makes that edge vary with depth, which moves any energy that changes the charge. A binding energy is what it takes to remove the passivant, and a reaction energy is negative where passivation gives energy off. An energy at an edge or at mid-gap has the Fermi level there in Si₀.₇₅Ge₀.₂₅, and each defect in its lowest held charge. Atoms keep their numbers in the clean stack, added ones follow those, and z runs across the layers. Each near atom is at its periodic image nearest the defect, so a bond may cross the cell's edge. An IAO charge is an atom's charge in our DFT code's intrinsic atomic orbitals.", "band_edges_eV": {"HSE06": {"Si₀.₇₅Ge₀.₂₅": {"valence": 0.0, "conduction": 0.91}, "amorphous HfO₂": {"valence": -3.5, "conduction": 2.05}, "amorphous SiO₂": {"valence": -4.07, "conduction": 3.4}}, "HISS": {"Si₀.₇₅Ge₀.₂₅": {"valence": 0.0, "conduction": 1.17}, "amorphous HfO₂": {"valence": -3.94, "conduction": 2.42}, "amorphous SiO₂": {"valence": -4.61, "conduction": 3.93}}, "TASK": {"Si₀.₇₅Ge₀.₂₅": {"valence": 0.0, "conduction": 0.84}, "amorphous HfO₂": {"valence": -3.25, "conduction": 2.07}, "amorphous SiO₂": {"valence": -3.86, "conduction": 4.64}}, "r²SCAN": {"Si₀.₇₅Ge₀.₂₅": {"valence": 0.0, "conduction": 0.57}, "amorphous HfO₂": {"valence": -2.99, "conduction": 1.46}, "amorphous SiO₂": {"valence": -3.46, "conduction": 2.9}}, "G₀W₀ from HSE06, in the bulk crystal, on HSE06's scale, with no like correction to the defect's levels": {"known_error": "G₀W₀'s edges aren't shown to be better than the hybrids'. It has no vertex terms or vibrations, its gap of Si is 1.41 eV, or 26% over the 1.12 measured at room temperature, and a start from r²SCAN made seven crystals' gaps 6 to 15% narrower.", "Si₀.₇₅Ge₀.₂₅": {"valence": -0.55, "conduction": 0.63}}}, "binding_energy_eV": {"against a free OH radical": {"with both in charge 0": {"HSE06": 4.2, "HISS": 4.31, "r²SCAN": 4.33}, "at the valence edge": {"HSE06": 4.2, "HISS": 4.31, "r²SCAN": 4.33}, "at mid-gap": {"HSE06": 4.2, "HISS": 4.31, "r²SCAN": 4.32}, "at the conduction edge": {"HSE06": 3.77, "HISS": 3.95, "r²SCAN": 4.04}}}, "reaction_energy_at_mid-gap_eV": {"exchanging atoms with O₂ molecules and H₂ molecules": {"HSE06": -3.81, "HISS": -4.08, "r²SCAN": -3.87}, "from H₂O, giving off 1/2 H₂": {"HSE06": -1.19, "HISS": -1.32, "r²SCAN": -1.39}}, "effect on the gap of Si₀.₇₅Ge₀.₂₅": {"bare, it has a deep level in the gap; with the passivant, it is neutral across the gap": ["HSE06", "HISS", "r²SCAN"]}, "lowest_held_charges_as_the_Fermi_level_rises_through_that_gap": {"bare": {"HSE06": ["0", "−1"], "HISS": ["0", "−1"], "TASK": ["0", "−1"], "r²SCAN": ["0", "−1"]}, "passivated": {"HSE06": ["0"], "HISS": ["0"], "r²SCAN": ["0"]}}, "charge_transition_levels_eV": {"bare": {"+1/0": {"HSE06": -0.3, "HISS": -0.25, "TASK": -0.45}, "0/−1": {"HSE06": 0.49, "HISS": 0.81, "TASK": 0.43, "r²SCAN": 0.28}}, "passivated": "No deep level was found."}, "agreement_of_the_functionals": {"spread_of_the_binding_energy_at_mid-gap": "0.12 eV, or 3% of HSE06's binding energy", "all_give_the_reaction_with_the_elements_one_sign": true, "all_give_one_effect_on_the_gap": true}, "bare_at_mid-gap_in_HSE06": [{"charge": "0", "net_spin_moment_mu_B": 1, "atoms": [{"atom": "Si6", "bonds_angstrom": {"Ge16": 2.363, "Ge9": 2.365, "Si5": 2.393}, "bond_angles_degrees": [103.6, 106.4, 109.9], "iao_charge": -0.01, "iao_charge_in_the_clean_stack": 0.11}], "largest_move_of_a_host_atom_angstrom": {"within 5 Å": 0.12, "beyond": 0.08}, "hirshfeld_spins": {"Si6": 0.55}, "hyperfine_couplings_MHz": [{"atom": "Si6", "isotope": "Si-29", "isotropic": -297.1, "principal_values": [-434.2, -229.7, -227.4]}, {"atom": "Si21", "isotope": "Si-29", "isotropic": -46.2, "principal_values": [-53.0, -43.4, -42.1]}, {"atom": "Si22", "isotope": "Si-29", "isotropic": -39.2, "principal_values": [-46.0, -36.2, -35.3]}, {"atom": "Si5", "isotope": "Si-29", "isotropic": -11.0, "principal_values": [-23.6, -5.5, -3.7]}], "localised_orbitals": [{"eV": -0.62, "spin": "up", "filling": 1.0, "share_on_the_near_atoms": 0.65, "largest_shares": {"Si6": 0.32, "Ge16": 0.05, "Si21": 0.05}}, {"eV": 0.89, "spin": "down", "filling": 0.0, "share_on_the_near_atoms": 0.74, "largest_shares": {"Si6": 0.39, "Si5": 0.07}}], "included_correction_for_periodic_images_eV": 0.0}], "passivated_in_HSE06": [{"charge": "0", "net_spin_moment_mu_B": 0, "atoms": [{"atom": "O290", "bonds_angstrom": {"H291": 0.96, "Si6": 1.656}, "bond_angles_degrees": [117.3], "iao_charge": -0.8}, {"atom": "H291", "bonds_angstrom": {"O290": 0.96}, "iao_charge": 0.41}, {"atom": "Si6", "bonds_angstrom": {"O290": 1.656, "Ge16": 2.349, "Ge9": 2.356, "Si5": 2.423}, "bond_angles_degrees": [105.4, 106.9, 109.5, 109.6, 110.2, 115.0], "iao_charge": 0.56, "iao_charge_in_the_clean_stack": 0.11}], "new_bonds_angstrom": {"Si6–O290": 1.66, "O290–H291": 0.96}, "largest_move_of_a_host_atom_angstrom": {"within 5 Å": 0.21, "beyond": 0.04}, "included_correction_for_periodic_images_eV": 0.0, "near_atoms_angstrom": {"O290": [0.06, -0.12, -0.48], "H291": [0.41, 0.77, -0.53], "Si6": [-0.47, -0.64, 1.01], "Ge16": [-1.33, 1.16, 2.24], "O213": [-1.05, 1.08, -2.47], "Si131": [-0.66, -0.44, -2.86], "Ge9": [1.35, -1.5, 2.24], "O276": [0.88, -1.04, -2.69], "O161": [-1.86, -1.35, -2.31], "Si5": [-2.1, -2.43, 0.94], "O111": [2.05, -2.58, -0.69], "O117": [-2.74, 2.06, -0.62], "Si243": [2.18, -1.93, -2.18], "O113": [3.03, 2.01, -0.66], "O180": [1.12, 3.08, -1.84], "Si257": [-2.19, 2.19, -2.15], "O115": [-2.53, -3.07, -0.51], "Si203": [2.64, 2.58, -2.14], "O157": [2.65, 1.33, -3.15], "Si21": [-2.72, -0.17, 3.6], "Si22": [0.15, -2.97, 3.63]}}], "hydrogen's_vibrations_in_r²SCAN": {"charge": "0", "stretches_with_only_that_bond's_atoms_moving_per_cm": [{"bond": "O290–H291", "length_angstrom": 0.963, "with_H": {"harmonic": 3779, "anharmonic_fundamental": 3602}, "with_D": {"harmonic": 2751, "anharmonic_fundamental": 2657}}]}, "run_times": ["r²SCAN relaxation in our DFT code, 11 runs (288 to 290 atoms): 196 to 1,000 s each on 16 vCPUs (AMD EPYC, AMD EPYC 9R45, Intel Xeon).", "search of the defect's forms with the learned potential PET-MAD, 3 runs (288 to 290 atoms): 180 to 1,048 s each on 16 vCPUs (AMD EPYC).", "r²SCAN single point with a search for lower states in our DFT code, 7 runs (288 to 290 atoms): 196 to 1,057 s each on 32 vCPUs (AMD EPYC, Intel Xeon).", "r²SCAN rough single points on the proposed forms in our DFT code, 5 runs (288 to 290 atoms): 49 to 350 s each on 16 vCPUs (AMD EPYC, Intel Xeon 6975P-C).", "r²SCAN relaxation in our DFT code, 3 runs (288 atoms): 170 to 208 s each on 32 vCPUs (AMD EPYC).", "HSE06 relaxation in our DFT code, 2 runs (289 to 290 atoms): 642 to 652 s each on 32 vCPUs (AMD EPYC, Intel Xeon).", "HSE06 single point with a search for lower states in our DFT code, 4 runs (288 to 289 atoms): 74 to 87 s each on one H200.", "HSE06 relaxation in our DFT code, 2 runs (288 atoms): 27 to 47 s each on one H200.", "HSE06 relaxation in our DFT code (288 atoms): 37 s on one H100.", "HISS single point with a search for lower states in our DFT code, 3 runs (288 atoms): 84 to 104 s each on one H200.", "HISS single point with a search for lower states in our DFT code, 2 runs (289 to 290 atoms): 97 to 105 s each on one H100.", "TASK single point with a search for lower states in our DFT code, 4 runs (288 to 289 atoms): 206 to 634 s each on 32 vCPUs (AMD EPYC).", "relaxations with a learned potential, and not DFT, 2 runs (290 atoms): 11 to 13 s each on one shared H100.", "HSE06 single point with a search for lower states in our DFT code (290 atoms): 90 s on one H100.", "r²SCAN displacements of hydrogen in our DFT code (290 atoms): 613 s on 16 vCPUs (AMD EPYC)."]}